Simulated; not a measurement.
{"formula": "TiRhSi", "space_group": "P2_1/m", "property": "electric field gradients and quadrupole couplings", "method": {"name": "r²SCAN", "program": "dft", "known_error": "In our tests on 74 crystals, 83 quadrupole couplings of various elements lay typically 10% from the measured ones, and within 25% four times in five, though small ones can be far off."}, "notes": ["The gradients are for atoms at rest. Vzz is the tensor's principal value of largest size. A coupling is the size of eQVzz/h, for the isotope's tabulated quadrupole moment Q (Stone, IAEA, INDC(NDS)-0833, 2021). A site's number counts its element's sites in the structure's order."], "caution": "Some of these results are doubtful; see the notes after them.", "values": {"sites": {"Ti1": {"Vzz_1e21_V_per_m2": -2.02, "asymmetry": 0.71, "Vzz_axis": "along c", "isotope": "49Ti", "quadrupole_coupling_size_MHz": 12.1, "highest_NQR_line_MHz": 2.45}, "Ti2": {"Vzz_1e21_V_per_m2": -0.92, "asymmetry": 0.31, "Vzz_axis": "at 44° to its shortest bond (to Si)", "isotope": "49Ti", "quadrupole_coupling_size_MHz": 5.48, "highest_NQR_line_MHz": 1.16}, "Ti3": {"Vzz_1e21_V_per_m2": -1.29, "asymmetry": 0.46, "Vzz_axis": "along a (towards a neighbouring Si)", "isotope": "49Ti", "quadrupole_coupling_size_MHz": 7.71, "highest_NQR_line_MHz": 1.62}, "Rh1": {"Vzz_1e21_V_per_m2": 4.32, "asymmetry": 0.67}, "Rh2": {"Vzz_1e21_V_per_m2": -3.02, "asymmetry": 0.36}, "Rh3": {"Vzz_1e21_V_per_m2": -4.28, "asymmetry": 0.68}, "Si1": {"Vzz_1e21_V_per_m2": 0.47, "asymmetry": 0.58}, "Si2": {"Vzz_1e21_V_per_m2": 0.91, "asymmetry": 0.82}, "Si3": {"Vzz_1e21_V_per_m2": 0.75, "asymmetry": 0.11}}}, "structure": {"cell": {"a": 6.413, "b": 3.649, "c": 11.002, "beta": 90.78}, "sites": [["Ti", "2e", 0.0137, 0.25, 0.2079], ["Ti", "2e", 0.5306, 0.25, 0.1153], ["Ti", "2e", 0.6534, 0.25, 0.4218], ["Rh", "2e", 0.0191, 0.25, 0.5957], ["Rh", "2e", 0.1492, 0.25, 0.9559], ["Rh", "2e", 0.6418, 0.25, 0.7056], ["Si", "2e", 0.236, 0.25, 0.4157], ["Si", "2e", 0.2783, 0.25, 0.7513], ["Si", "2e", 0.7638, 0.25, 0.9149]], "relaxed_in": "r²SCAN", "starting_structure": "a calculated one from the Alexandria database"}, "ground_state": {"method": "r²SCAN", "program": "dft", "energy_above_hull_meV_per_atom": 15, "magnetic_order": "none"}, "notes_on_the_results": {"notes": ["At Rh1, Rh2, Rh3, Si1, Si2 and Si3, a coarser mesh of k-points may change the gradient by up to a quarter, or by 0.04 × 10²¹ V/m² where it is small.", "Where the asymmetry is near 1, Vzz's sign and axis say little.", "The remaining notes are on the crystal's structure and ground state.", "The crystal lies 15 meV per atom above another structure of this formula, one from the Materials Project in space group Pnma."]}, "run_times": {"this_property": ["r²SCAN single point with electric field gradients, 2 runs (18 atoms): 17 s (672 k-points) and 29 s (336 k-points) on 16 vCPUs."]}}